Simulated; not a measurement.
{"formula": "Bi3O4Cl", "space_group": "C2/c", "property": "phonon spectrum", "method": {"name": "harmonic phonons by finite displacements in r²SCAN", "program": "The DFT code for the forces and phonopy 4.13 for the interpolation, with our own scripts for the force constants and sums", "known_error": "In our tests of r²SCAN on insulators without moments, the highest optical frequency at Γ, without any longitudinal shift, was typically 1.3% from the measured one (91 crystals) and the entropy at 298 K 1.2% (62), with nine in ten within about 6 and 4%, but one soft polar mode was 30% too low."}, "notes": ["The force constants are from frozen waves at 6 distinct wavevectors, on a superlattice that is at least 11 Å across.", "The LO–TO splitting is from Born charges and ε∞ found by perturbation theory with r²SCAN.", "The sums over the modes are given whether or not the crystal survives to each temperature, and leave out anharmonicity and thermal expansion.", "An instability between the calculated wavevectors could be missed, as could a weak one to a uniform strain.", "The Debye temperature is that of a Debye spectrum with the same mean frequency, and can lie far from the usual one, which rests on the sound waves.", "The dispersion's lines are in the reciprocal axes of the conventional cell, and run from Γ up to the wave that doubles the primitive cell. A point with * is interpolated, which is least sure for the lowest branches, and can make a real mode imaginary. At ζ = 0 the longitudinal modes have their shift for that direction.", "Wavevectors q are in the reciprocal axes of the conventional cell.", "The vibrations are calculated without spin–orbit coupling, which can shift them with such heavy atoms.", "The remaining notes are on the crystal's structure and ground state.", "With spin–orbit coupling a gap in r²SCAN is usually too narrow, so it needn't be nearer the real one than the gap without."], "values": {"has_imaginary_modes": false, "highest_frequency_cm-1": 656, "optical_frequencies_at_gamma_cm-1": [37, 48, 49, 64, 66, 71, 83, 84, 85, 87, 89, 94, 94, 102, 103, 110, 111, 124, 126, 144, 146, 164, 169, 171, 210, 210, 219, 264, 275, 275, 348, 376, 378, 388, 398, 400, 454, 497, 510, 532, 533, 550, 629, 638, 653], "frequencies_at_zone_boundary_cm-1": {"q = (1, 0, 0)": [16, 20, 36, 37, 42, 50, 62, 63, 70, 80, 86, 87, 91, 92, 92, 102, 104, 107, 109, 110, 123, 142, 147, 163, 167, 168, 169, 210, 211, 221, 265, 273, 278, 348, 376, 378, 388, 400, 413, 456, 509, 510, 532, 532, 623, 638, 642, 642], "q = (1/2, 1/2, 0)": [31, 39, 41, 43, 58, 60, 61, 64, 71, 76, 83, 95, 97, 99, 101, 104, 106, 109, 109, 118, 126, 132, 138, 153, 153, 181, 183, 196, 206, 246, 263, 290, 290, 362, 365, 367, 388, 398, 399, 466, 501, 503, 511, 590, 600, 603, 642, 656], "q = (0, 0, 1/2)": [40, 40, 48, 48, 52, 52, 68, 68, 74, 74, 87, 87, 93, 93, 100, 100, 110, 110, 119, 119, 124, 124, 143, 143, 168, 168, 191, 191, 242, 242, 256, 256, 352, 352, 369, 369, 385, 385, 438, 438, 496, 496, 576, 576, 606, 606, 640, 640], "q = (1, 0, 1/2)": [43, 43, 46, 46, 58, 58, 66, 66, 73, 73, 85, 85, 91, 91, 99, 99, 113, 113, 118, 118, 129, 129, 141, 141, 168, 168, 191, 191, 242, 242, 256, 256, 350, 350, 369, 369, 385, 385, 441, 441, 496, 496, 572, 572, 621, 621, 630, 630], "q = (1/2, 1/2, 1/2)": [49, 51, 54, 54, 60, 62, 70, 73, 73, 73, 79, 85, 90, 90, 96, 106, 107, 115, 121, 124, 124, 126, 137, 140, 191, 191, 209, 210, 229, 229, 245, 245, 345, 345, 378, 379, 388, 389, 430, 430, 506, 507, 560, 561, 604, 608, 637, 639]}, "dispersion_cm-1": {"(ζ, 0, 0)": {"ζ = 0": [0, 0, 0, 39, 48, 49, 63, 71, 81, 83, 84, 85, 88, 89, 94, 96, 102, 103, 111, 112, 126, 144, 146, 163, 164, 169, 171, 210, 211, 219, 264, 275, 278, 348, 376, 378, 388, 400, 412, 454, 509, 510, 532, 533, 623, 629, 638, 653], "ζ = 1/2*": [11, 13, 24, 38, 45, 48, 63, 71, 72, 81, 86, 87, 90, 90, 93, 100, 102, 105, 111, 111, 124, 143, 146, 163, 166, 169, 169, 210, 211, 220, 264, 274, 278, 348, 376, 378, 388, 400, 413, 455, 509, 510, 532, 533, 623, 633, 638, 650], "ζ = 1": [16, 20, 36, 37, 42, 50, 62, 63, 70, 80, 86, 87, 91, 92, 92, 102, 104, 107, 109, 110, 123, 142, 147, 163, 167, 168, 169, 210, 211, 221, 265, 273, 278, 348, 376, 378, 388, 400, 413, 456, 509, 510, 532, 532, 623, 638, 642, 642]}, "(0, ζ, 0)": {"ζ = 0": [0, 0, 0, 37, 48, 49, 64, 66, 71, 83, 84, 87, 87, 90, 94, 94, 102, 110, 111, 121, 124, 133, 144, 146, 163, 169, 171, 210, 210, 255, 275, 275, 279, 348, 378, 386, 388, 398, 400, 461, 497, 510, 533, 550, 614, 638, 639, 653], "ζ = 1/2*": [31, 39, 41, 43, 58, 60, 61, 64, 71, 76, 85, 93, 98, 99, 100, 103, 107, 108, 110, 118, 130, 131, 136, 153, 153, 181, 183, 196, 206, 246, 263, 290, 290, 362, 365, 367, 389, 398, 398, 466, 501, 503, 511, 591, 596, 606, 642, 656], "ζ = 1": [16, 20, 36, 37, 42, 50, 62, 63, 70, 80, 86, 87, 91, 92, 92, 102, 104, 107, 109, 110, 123, 142, 147, 163, 167, 168, 169, 210, 211, 221, 265, 273, 278, 348, 376, 378, 388, 400, 413, 456, 509, 510, 532, 532, 623, 638, 642, 642]}, "(0, 0, ζ)": {"ζ = 0": [0, 0, 0, 43, 48, 49, 63, 68, 71, 83, 84, 85, 87, 89, 94, 102, 103, 109, 111, 115, 126, 133, 144, 146, 163, 171, 171, 210, 212, 219, 264, 275, 345, 348, 376, 378, 388, 399, 400, 454, 510, 532, 533, 548, 599, 629, 638, 653], "ζ = 1/4*": [21, 23, 42, 45, 53, 61, 63, 64, 69, 81, 87, 89, 89, 91, 101, 101, 106, 107, 112, 113, 120, 130, 143, 151, 161, 174, 181, 208, 215, 230, 256, 271, 350, 359, 370, 373, 376, 391, 418, 453, 495, 514, 551, 576, 596, 623, 633, 651], "ζ = 1/2": [40, 40, 48, 48, 52, 52, 68, 68, 74, 74, 87, 87, 93, 93, 100, 100, 110, 110, 119, 119, 124, 124, 143, 143, 168, 168, 191, 191, 242, 242, 256, 256, 352, 352, 369, 369, 385, 385, 438, 438, 496, 496, 576, 576, 606, 606, 640, 640]}}, "density_of_states": {"bin_width_cm-1": 40, "percent_of_modes": [4, 17, 20, 10, 6, 6, 5, 1, 3, 9, 2, 2, 4, 2, 3, 5, 2]}, "mean_frequency_cm-1": 240, "mean_frequency_by_element_cm-1": {"Bi": 107, "O": 374, "Cl": 102}, "debye_temperature_of_the_mean_frequency_K": 460, "widest_gap_cm-1": 22, "branch_groups": [{"branches": 40, "range_cm-1": [0, 466], "kinetic_energy_percent": {"Bi": 44, "O": 41, "Cl": 15}}, {"branches": 8, "range_cm-1": [488, 656], "kinetic_energy_percent": {"O": 97}}], "zero_point_energy_meV_per_atom": 44.6, "vibrational_free_energy_meV_per_atom": {"50 K": 44, "100 K": 39, "200 K": 20, "298 K": -9, "600 K": -136, "1000 K": -362}, "vibrational_entropy_J_per_K_mol_atoms": {"50 K": 5.1, "100 K": 12.5, "200 K": 23.7, "298 K": 31.8, "600 K": 47.8, "1000 K": 60.2}, "isochoric_heat_capacity_J_per_K_mol_atoms": {"50 K": 8.0, "100 K": 13.4, "200 K": 18.9, "298 K": 21.5, "600 K": 23.9, "1000 K": 24.6}, "isochoric_specific_heat_at_298_K_J_per_g_K": 0.236, "mean_on_site_force_constant_N_per_m": {"Bi": 232, "O": 160, "Cl": 25}, "rms_displacement_along_one_axis_at_298_K_Å": {"Bi": 0.099, "O": 0.123, "Cl": 0.165}, "rms_displacement_along_one_axis_at_0_K_Å": {"Bi": 0.033, "O": 0.064, "Cl": 0.072}, "rms_displacement_by_axis_at_298_K_Å": {"Bi": {"a": 0.099, "b": 0.096, "c": 0.098}, "O": {"a": 0.124, "b": 0.124, "c": 0.114}, "Cl": {"a": 0.181, "b": 0.16, "c": 0.153}}}, "structure": {"cell": {"a": 19.452, "b": 5.692, "c": 5.73, "beta": 105.69}, "sites": [["Bi", "4e", 0, 0.704, 0.25], ["Bi", "8f", 0.1455, 0.2051, 0.4365], ["O", "8f", 0.0648, 0.4312, 0.4829], ["O", "8f", 0.0927, 0.039, 0.1082], ["Cl", "4c", 0.25, 0.25, 0]], "relaxed_in": "r²SCAN", "starting_structure": "a measured one from the Crystallography Open Database"}, "ground_state": {"method": "r²SCAN", "program": "dft", "energy_above_hull_meV_per_atom": 2, "magnetic_order": "none"}, "notes_on_the_results": {"notes": ["The optical frequencies at Γ are without the shift of the longitudinal modes, which takes none above the highest.", "The zone's boundary is listed only where a wave doubles the cell. The softest mode there has 90% of its kinetic energy on Bi and 10% on O, and moves the atoms mostly along c.", "The remaining notes are on the crystal's structure and ground state.", "Without spin–orbit coupling, a wide gap in r²SCAN of an oxide of Bi is typically within about 10% of the measured edge of absorption."]}, "run_times": {"this_property": ["r²SCAN single point (16 atoms, 72 k-points): 15 s on 4 vCPUs (AMD EPYC).", "r²SCAN single point, 117 runs: from 8 s (16 atoms, 72 k-points) to 34 s (32 atoms, 36 k-points) on 16 vCPUs, summing to 42 min.", "r²SCAN DFPT permittivity and Born charges with their ground state (16 atoms, 36 k-points, further k-points of its own for the field's response): 21 s on 16 vCPUs (AMD EPYC).", "phonopy, phonon spectrum and thermal properties from given force constants (16 atoms): 6 s on 4 vCPUs (AMD EPYC).", "phonopy, phonon density of states from given force constants (16 atoms): 4 s on 4 vCPUs (AMD EPYC).", "phonopy, phonon dispersion from given force constants (16 atoms): 2 s on 4 vCPUs (AMD EPYC).", "Together these used 11 vCPU-hours."]}}